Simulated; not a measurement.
{"series": "Pt adatoms at steps of Mg", "what_changes": "the step", "about": "These values are gathered from the members' own records, and the series may have further members that aren't given here. A pair of members is compared in the methods that have both. The methods disagree on it if two put it in opposite orders, each by more than any stated margin, and it's otherwise too close to tell if one is within that margin. Signs are counted likewise. A percentage is null where the mean size is within the margin. Agreement between methods doesn't show that they're right.", "quantities": [{"quantity": "energy at the step's foot, from the terrace, in eV", "methods_and_checks": ["Plane-wave PAW in the DFT code. Sites and paths were searched on a learned potential that was corrected to each member's first method, and were converged in every semilocal one, while any hybrid's values are single points. The steps lie only four to six rows apart, and wider terraces weren't tried. That, the slab's thinness and its k-mesh can each move a small value by a large part of itself. It is negative where the step's foot binds the adatom more strongly than the terrace does. It wasn't checked against measurements."], "members": [{"member": "a B step (with a triangular microfacet) of Mg(0001)", "note": "Its own record lists a doubt, and the adatom is only metastable on the surface.", "r²SCAN+rVV10": -1.135, "PBEsol": -1.133, "RPBE": -0.899}, {"member": "an A step (with a square microfacet) of Mg(0001)", "note": "Its own record lists a doubt, and the adatom is only metastable on the surface.", "r²SCAN+rVV10": -1.199, "PBEsol": -1.195, "RPBE": -0.958}], "agreement": {"margin": 0.02, "all methods": {"on_each_member's_sign": {"agree": 2, "disagree": 0}, "on_each_pair's_order": {"agree": 1, "disagree": 0}}, "PBEsol against r²SCAN+rVV10": {"on_each_member's_sign": {"agree": 2, "disagree": 0}, "on_each_pair's_order": {"agree": 1, "disagree": 0}, "mean_difference": 0.003, "mean_absolute_difference_as_percent_of_the_mean_size": 0.3, "mean_absolute_difference_in_changes_between_members_as_percent_of_their_mean_size": 3.1}, "RPBE against r²SCAN+rVV10": {"on_each_member's_sign": {"agree": 2, "disagree": 0}, "on_each_pair's_order": {"agree": 1, "disagree": 0}, "mean_difference": 0.239, "mean_absolute_difference_as_percent_of_the_mean_size": 20.4, "mean_absolute_difference_in_changes_between_members_as_percent_of_their_mean_size": 7.8}}}, {"quantity": "adsorption energy at the step's foot, in eV", "methods_and_checks": ["Plane-wave PAW in the DFT code. Sites and paths were searched on a learned potential that was corrected to each member's first method, and were converged in every semilocal one, while any hybrid's values are single points. The steps lie only four to six rows apart, and wider terraces weren't tried. That, the slab's thinness and its k-mesh can each move a small value by a large part of itself. An adsorption energy is from the clean slab and the free atom, and is negative where the atom binds. Against 26 measured adsorption energies of metal atoms, nearly all on metals, r²SCAN+rVV10's median error is 26% (0.53 eV; always guessing the measured median gives 15%), and it binds too strongly in 21. That misses our mark of 10%."], "members": [{"member": "a B step (with a triangular microfacet) of Mg(0001)", "note": "Its own record lists a doubt, and the adatom is only metastable on the surface.", "r²SCAN+rVV10": -6.856, "PBEsol": -7.17, "RPBE": -5.926}, {"member": "an A step (with a square microfacet) of Mg(0001)", "note": "Its own record lists a doubt, and the adatom is only metastable on the surface.", "r²SCAN+rVV10": -6.969, "PBEsol": -7.258, "RPBE": -6.021}], "agreement": {"margin": 0.02, "all methods": {"on_each_member's_sign": {"agree": 2, "disagree": 0}, "on_each_pair's_order": {"agree": 1, "disagree": 0}}, "PBEsol against r²SCAN+rVV10": {"on_each_member's_sign": {"agree": 2, "disagree": 0}, "on_each_pair's_order": {"agree": 1, "disagree": 0}, "mean_difference": -0.301, "mean_absolute_difference_as_percent_of_the_mean_size": 4.4, "mean_absolute_difference_in_changes_between_members_as_percent_of_their_mean_size": 22.1}, "RPBE against r²SCAN+rVV10": {"on_each_member's_sign": {"agree": 2, "disagree": 0}, "on_each_pair's_order": {"agree": 1, "disagree": 0}, "mean_difference": 0.939, "mean_absolute_difference_as_percent_of_the_mean_size": 13.6, "mean_absolute_difference_in_changes_between_members_as_percent_of_their_mean_size": 15.9}}}]}